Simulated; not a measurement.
{"formula": "ZnGeAsP", "space_group": "I2_12_12_1", "property": "band gap under pressure", "method": {"name": "r²SCAN, from cells of slightly less and more volume with the shape and atoms relaxed, at 0 K", "program": "dft", "known_error": "In our tests of r²SCAN on nine mostly stiff crystals without moments, the gap's dE/d ln V was on average 1.0 eV from the measured one and its dE/dP 7 meV per GPa, though a soft crystal's error per GPa can be many times that."}, "notes": ["The remaining notes are on the crystal's structure and ground state.", "The gap in r²SCAN is typically 20 to 30% too narrow, by our tests."], "caution": "Some of these results are doubtful; see the notes after them.", "values": {"gap_slope_with_pressure_meV_per_GPa": null, "gap_slope_with_log_volume_eV": null, "least_direct_gap_slope_with_log_volume_eV": -6.7, "hydrostatic_bulk_modulus_GPa": 76.9}, "structure": {"cell": {"a": 5.535, "b": 5.574, "c": 10.973}, "sites": [["Zn", "4c", 0, 0.25, 0.1167], ["Ge", "4c", 0, 0.25, 0.6223], ["As", "4a", 0.7532, 0, 0.25], ["P", "4b", 0.25, 0.9919, 0]], "relaxed_in": "r²SCAN", "starting_structure": "a calculated one from the Materials Project"}, "ground_state": {"method": "r²SCAN", "program": "dft", "energy_above_hull_meV_per_atom": 7, "band_gap_eV": 1.19, "magnetic_order": "none"}, "notes_on_the_results": {"notes": ["With 2% less and more volume (steps of 0.02 in ln V), and the shape and atoms relaxed, the pressure changes by +1.61 and −1.47 GPa, which is a bulk modulus of 76.9 GPa. Each 1% of volume changes a by 0.34%, b by 0.33% and c by 0.33%.", "The r²SCAN gap changes by +48 meV when squeezed and by −103 meV when stretched. Those make no single slope, as the bottom of the conduction bands moves to another k-point when stretched. The squeezed side alone gives a dE/d ln V of −2.40 eV and the stretched side −5.16, and neither counts as a result.", "The least direct gap changes by +133 meV when squeezed and by −136 meV when stretched, so its dE/d ln V is −6.70 eV and its dE/dP is 87.2 meV per GPa."]}, "run_times": {"this_property": ["r²SCAN relaxation in a fixed cell, 6 runs (8 atoms, 245 k-points): from 8 s (1 step) to 40 s (3 steps) on 16 vCPUs, summing to 1.9 min.", "r²SCAN single point with band energies, 3 runs (8 atoms): from 7 s (72 k-points, bands at 31 k-points) to 7 s (48 k-points, bands at 30 k-points) on 4 vCPUs (AMD EPYC), summing to 21 s.", "Together these used 31 vCPU-minutes."]}}